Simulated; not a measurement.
{"series": "A surface atom hands back one end group and leaves with two (the surface: Si(111), with one H on each top Si atom; the site: 1; the atom's bonds to the solid: 1; the added atom: Ge; the group that moves: Cl)", "what_changes": "the atom's end groups", "about": "These values are gathered from the members' own records, and the series may have further members that aren't given here. A pair of members is compared in the methods that have both. The methods disagree on it if two put it in opposite orders, each by more than any stated margin, and it's otherwise too close to tell if one is within that margin. Signs are counted likewise. A percentage is null where the mean size is within the margin. Agreement between methods doesn't show that they're right.", "quantities": [{"quantity": "the largest rise on the whole way from the reactants to the products, any desorption included, in eV", "methods_and_checks": [{"for": ["HCl₂"], "about": "Plane-wave PAW DFT on slabs in the DFT code, with no zero-point terms. A learned potential proposed the structures, r²SCAN+rVV10 converged them, and any other method is a single point on those. Against seven measured activation energies of eliminations from silanes, halodisilanes and germanes in the gas, r²SCAN+rVV10 with zero-point terms was off by 0.18 eV on average (8%), and missed our mark on the changes between like reactions (0.28 eV off, or about 100% of their mean size). On those molecules ωB97M-V (7%) and CCSD(T) (5%) met our marks. Taking SiF₂, SiCl₂, GeCl₂ or GeBr₂ out of a whole dimer on a perfect (100) terrace needed about twice the energy that their measured desorption temperatures imply (2.1 eV or 93% more, for an assumed prefactor of 10¹⁴ per second), which missed our mark, so a real face probably loses them by another route. RPBE has no dispersion term, so can put a state that dispersion binds, as it does a large adsorbed molecule, far too high. The methods' agreement is therefore also counted without it."}, {"for": ["H₂Cl"], "about": "Plane-wave PAW DFT on slabs in the DFT code, with no zero-point terms. A learned potential proposed the structures, r²SCAN+rVV10 converged them, and any other method is a single point on those. Against seven measured activation energies of eliminations from silanes, halodisilanes and germanes in the gas, r²SCAN+rVV10 with zero-point terms was off by 0.18 eV on average (8%), and missed our mark on the changes between like reactions (0.28 eV off, or about 100% of their mean size). On those molecules ωB97M-V (7%) and CCSD(T) (5%) met our marks. Taking SiF₂, SiCl₂, GeCl₂ or GeBr₂ out of a whole dimer on a perfect (100) terrace needed about twice the energy that their measured desorption temperatures imply (2.1 eV or 93% more, for an assumed prefactor of 10¹⁴ per second), which missed our mark, so a real face probably loses them by another route. RPBE has no dispersion term, so can put a state that dispersion binds, as it does a large adsorbed molecule, far too high. The methods' agreement is therefore also counted without it. A value “on a cluster” is a hybrid's on the slab, corrected to the named method on a cluster that is cut from it, and so isn't independent of that hybrid's."}], "members": [{"member": "HCl₂", "r²SCAN+rVV10": 1.46, "HSE06-D3(BJ)": 1.58, "rev-vdW-DF2": 1.17, "RPBE": 1.26, "ωB97M-V": 1.4}, {"member": "H₂Cl", "r²SCAN+rVV10": 2.01, "CCSD(T) on a cluster": 1.87, "HSE06-D3(BJ)": 2.07, "rev-vdW-DF2": 1.73, "RPBE": 1.67, "ωB97M-V": 1.76}], "agreement": {"margin": 0.03, "all methods but RPBE and CCSD(T) on a cluster": {"on_each_member's_sign": {"agree": 2, "disagree": 0}, "on_each_pair's_order": {"agree": 1, "disagree": 0}}, "all methods": {"on_each_member's_sign": {"agree": 2, "disagree": 0}, "on_each_pair's_order": {"agree": 1, "disagree": 0}}, "HSE06-D3(BJ) against r²SCAN+rVV10": {"on_each_member's_sign": {"agree": 2, "disagree": 0}, "on_each_pair's_order": {"agree": 1, "disagree": 0}, "mean_difference": 0.09, "mean_absolute_difference_as_percent_of_the_mean_size": 5.2, "mean_absolute_difference_in_changes_between_members_as_percent_of_their_mean_size": 10.9}, "rev-vdW-DF2 against r²SCAN+rVV10": {"on_each_member's_sign": {"agree": 2, "disagree": 0}, "on_each_pair's_order": {"agree": 1, "disagree": 0}, "mean_difference": -0.285, "mean_absolute_difference_as_percent_of_the_mean_size": 16.4, "mean_absolute_difference_in_changes_between_members_as_percent_of_their_mean_size": 1.8}, "ωB97M-V against r²SCAN+rVV10": {"on_each_member's_sign": {"agree": 2, "disagree": 0}, "on_each_pair's_order": {"agree": 1, "disagree": 0}, "mean_difference": -0.155, "mean_absolute_difference_as_percent_of_the_mean_size": 8.9, "mean_absolute_difference_in_changes_between_members_as_percent_of_their_mean_size": 34.5}, "RPBE against r²SCAN+rVV10": {"on_each_member's_sign": {"agree": 2, "disagree": 0}, "on_each_pair's_order": {"agree": 1, "disagree": 0}, "mean_difference": -0.27, "mean_absolute_difference_as_percent_of_the_mean_size": 15.6, "mean_absolute_difference_in_changes_between_members_as_percent_of_their_mean_size": 25.5}}}, {"quantity": "the reaction energy, in eV", "methods_and_checks": [{"for": ["HCl₂"], "about": "Plane-wave PAW DFT on slabs in the DFT code, with no zero-point terms. A learned potential proposed the structures, r²SCAN+rVV10 converged them, and any other method is a single point on those. Against seven measured activation energies of eliminations from silanes, halodisilanes and germanes in the gas, r²SCAN+rVV10 with zero-point terms was off by 0.18 eV on average (8%), and missed our mark on the changes between like reactions (0.28 eV off, or about 100% of their mean size). On those molecules ωB97M-V (7%) and CCSD(T) (5%) met our marks. Taking SiF₂, SiCl₂, GeCl₂ or GeBr₂ out of a whole dimer on a perfect (100) terrace needed about twice the energy that their measured desorption temperatures imply (2.1 eV or 93% more, for an assumed prefactor of 10¹⁴ per second), which missed our mark, so a real face probably loses them by another route. RPBE has no dispersion term, so can put a state that dispersion binds, as it does a large adsorbed molecule, far too high. The methods' agreement is therefore also counted without it."}, {"for": ["H₂Cl"], "about": "Plane-wave PAW DFT on slabs in the DFT code, with no zero-point terms. A learned potential proposed the structures, r²SCAN+rVV10 converged them, and any other method is a single point on those. Against seven measured activation energies of eliminations from silanes, halodisilanes and germanes in the gas, r²SCAN+rVV10 with zero-point terms was off by 0.18 eV on average (8%), and missed our mark on the changes between like reactions (0.28 eV off, or about 100% of their mean size). On those molecules ωB97M-V (7%) and CCSD(T) (5%) met our marks. Taking SiF₂, SiCl₂, GeCl₂ or GeBr₂ out of a whole dimer on a perfect (100) terrace needed about twice the energy that their measured desorption temperatures imply (2.1 eV or 93% more, for an assumed prefactor of 10¹⁴ per second), which missed our mark, so a real face probably loses them by another route. RPBE has no dispersion term, so can put a state that dispersion binds, as it does a large adsorbed molecule, far too high. The methods' agreement is therefore also counted without it. A value “on a cluster” is a hybrid's on the slab, corrected to the named method on a cluster that is cut from it, and so isn't independent of that hybrid's."}], "members": [{"member": "HCl₂", "r²SCAN+rVV10": 1.46, "HSE06-D3(BJ)": 1.58, "rev-vdW-DF2": 1.17, "RPBE": 0.68, "ωB97M-V": 1.27}, {"member": "H₂Cl", "r²SCAN+rVV10": 2.01, "CCSD(T) on a cluster": 1.85, "HSE06-D3(BJ)": 2.07, "rev-vdW-DF2": 1.73, "RPBE": 1.39, "ωB97M-V": 1.76}], "agreement": {"margin": 0.03, "all methods but RPBE and CCSD(T) on a cluster": {"on_each_member's_sign": {"agree": 2, "disagree": 0}, "on_each_pair's_order": {"agree": 1, "disagree": 0}}, "all methods": {"on_each_member's_sign": {"agree": 2, "disagree": 0}, "on_each_pair's_order": {"agree": 1, "disagree": 0}}, "HSE06-D3(BJ) against r²SCAN+rVV10": {"on_each_member's_sign": {"agree": 2, "disagree": 0}, "on_each_pair's_order": {"agree": 1, "disagree": 0}, "mean_difference": 0.09, "mean_absolute_difference_as_percent_of_the_mean_size": 5.2, "mean_absolute_difference_in_changes_between_members_as_percent_of_their_mean_size": 10.9}, "rev-vdW-DF2 against r²SCAN+rVV10": {"on_each_member's_sign": {"agree": 2, "disagree": 0}, "on_each_pair's_order": {"agree": 1, "disagree": 0}, "mean_difference": -0.285, "mean_absolute_difference_as_percent_of_the_mean_size": 16.4, "mean_absolute_difference_in_changes_between_members_as_percent_of_their_mean_size": 1.8}, "ωB97M-V against r²SCAN+rVV10": {"on_each_member's_sign": {"agree": 2, "disagree": 0}, "on_each_pair's_order": {"agree": 1, "disagree": 0}, "mean_difference": -0.22, "mean_absolute_difference_as_percent_of_the_mean_size": 12.7, "mean_absolute_difference_in_changes_between_members_as_percent_of_their_mean_size": 10.9}, "RPBE against r²SCAN+rVV10": {"on_each_member's_sign": {"agree": 2, "disagree": 0}, "on_each_pair's_order": {"agree": 1, "disagree": 0}, "mean_difference": -0.7, "mean_absolute_difference_as_percent_of_the_mean_size": 40.3, "mean_absolute_difference_in_changes_between_members_as_percent_of_their_mean_size": 29.1}}}]}